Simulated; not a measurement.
{"formula": "LiMnVF6", "space_group": "P4_2nm", "property": "Bader charges", "method": {"name": "r²SCAN+U (U = 1.7 eV on Mn and 1 eV on V), with Bader's analysis of the density", "program": "our DFT code", "known_error": "In our tests on over 100 crystals, our DFT code's and VASP's mean charges of an element differed by 0.01 e in the median, and by about 0.3 e at most, in perchlorates, where our DFT code's match a calculation with all the electrons."}, "notes": ["A Bader charge is not an oxidation state: in a salt it's usually smaller, and in an alloy it also counts how the atoms share the space.", "Our own script averages the atoms' charges, and gives any maximum of the density on a bond between two like atoms of a non-metal or metalloid to those atoms.", "The remaining notes are on the crystal's structure and ground state.", "A real form can lie above another if it is made at high pressure or temperature. DFT can also misrank two forms, as r²SCAN puts rutile above anatase, and hcp Co above bcc.", "In our tests on five chlorides and bromides, the gap in r²SCAN with a U was up to 1.5 eV too narrow. We have tested no fluoride, whose gap may be several eV too narrow.", "r²SCAN+U can choose the wrong magnetic order, or give one to a crystal that really has none."], "values": {"mean_charges_e": {"Li": 0.93, "Mn": 1.67, "V": 2.13, "F": -0.79}, "mean_basin_volumes_Å3": {"Li": 3.1, "Mn": 9.9, "V": 7.8, "F": 14.0}}, "structure": {"cell": {"a": 4.722, "c": 9.406}, "sites": [["Li", "2a", 0, 0, 0], ["Mn", "2a", 0, 0, 0.3339], ["V", "2a", 0, 0, 0.6676], ["F", "4c", 0.1885, 0.1885, 0.8272], ["F", "4c", 0.1965, 0.1965, 0.5128], ["F", "4c", 0.2107, 0.2107, 0.1648]], "relaxed_in": "r²SCAN+U (U = 1.7 eV on Mn and 1 eV on V)", "starting_structure": "a measured one from the Crystallography Open Database"}, "ground_state": {"method": "r²SCAN+U", "program": "our DFT code", "energy_above_hull_meV_per_atom": 8, "magnetic_order": "antiferromagnetic"}, "notes_on_the_results": {"notes": ["The remaining notes are on the crystal's structure and ground state.", "The crystal lies 8 meV per atom above another structure of this formula, a measured one (COD 4030184) in space group P321."]}, "run_times": {"this_property": ["Our DFT code, r²SCAN+U single point with Bader charges (18 atoms, 192 k-points, spin-polarised): 34 s on 16 vCPUs (AMD EPYC)."]}}